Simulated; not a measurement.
{"formula": "Ba2MnPtO6", "space_group": "P-3m1", "property": "band gap", "method": {"name": "HSE06, without phonons or spin–orbit coupling, but for the values that name the coupling", "program": "dft", "known_error": "In our tests on 44 magnetic insulators of 3d metals, HSE06 missed the measured gap, mostly an edge of absorption, by 0.7 eV on average, and was usually too wide."}, "notes": ["Whether the gap is direct is judged in the zone of the magnetic cell, which is twice as large as the crystal's primitive cell and folds its bands.", "Excitations within a partly filled d shell can absorb light far below this gap.", "That is with the moments along c, and is only an estimate, since a magnet's band edges may be other states in the two methods.", "The remaining notes are on the crystal's structure and ground state.", "r²SCAN+U can choose the wrong magnetic order, or give one to a crystal that really has none."], "values": {"band_gap_eV": 3.54, "gap_type": "indirect, but nearly direct", "least_direct_gap_eV": 3.57, "band_gap_with_spin_orbit_eV": 3.46, "sizes_of_the_largest_moments_within_atomic_spheres_μB": {"Mn": 2.62}}, "structure": {"cell": {"a": 5.712, "c": 5.12}, "sites": [["Ba", "2d", "1/3", "2/3", 0.2364], ["Mn", "1a", 0, 0, 0], ["Pt", "1b", 0, 0, 0.5], ["O", "6i", 0.1511, 0.8489, 0.7667]], "relaxed_in": "r²SCAN+U (U = 1.7 eV on Mn)", "starting_structure": "a calculated one from the Alexandria database"}, "ground_state": {"method": "r²SCAN+U", "program": "dft", "energy_above_hull_meV_per_atom": 16, "band_gap_eV": 2.44, "band_gap_with_spin_orbit_eV": 2.35, "magnetic_order": "antiferromagnetic"}, "notes_on_the_results": {"notes": ["The gap with spin–orbit coupling is HSE06's, less the 0.08 eV that the coupling takes from the gap in r²SCAN+U on this structure."]}, "run_times": {"this_property": ["HSE06 single point with band energies (20 atoms, 30 k-points, bands at 7 k-points, spin-polarised): 66 s on 16 vCPUs (AMD EPYC)."]}}